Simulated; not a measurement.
{"formula": "CsNa4Ag3F12", "space_group": "Im-3", "property": "Bader charges", "method": {"name": "r²SCAN, with Bader's analysis of the density", "program": "our DFT code", "known_error": "In our tests on over 100 crystals, our DFT code's and VASP's mean charges of an element differed by 0.01 e in the median, and by about 0.3 e at most, in perchlorates, where our DFT code's match a calculation with all the electrons."}, "notes": ["A Bader charge is not an oxidation state: in a salt it's usually smaller, and in an alloy it also counts how the atoms share the space.", "Our own script averages the atoms' charges, and gives any maximum of the density on a bond between two like atoms of a non-metal or metalloid to those atoms.", "Electrons between the atoms, as in an electride, count as an atom's unless the density has a maximum there.", "The remaining notes are on the crystal's structure and ground state.", "Without a U, r²SCAN can turn an insulating oxide or halide with moments into a metal.", "r²SCAN can give a metal moments that are too large, or that the real one lacks, and can choose the wrong order."], "caution": "The crystal's structure or ground state is in some doubt; see the notes after the results.", "structure": {"cell": {"a": 8.345}, "sites": [["Cs", "2a", 0, 0, 0], ["Na", "8c", 0.25, 0.25, 0.25], ["Ag", "6b", 0, 0.5, 0.5], ["F", "24g", 0, 0.1713, 0.3269]], "relaxed_in": "r²SCAN", "starting_structure": "a calculated one from the Alexandria database"}, "values": {"mean_charges_e": {"Cs": 0.92, "Na": 0.9, "Ag": 1.31, "F": -0.71}, "mean_basin_volumes_Å3": {"Cs": 30.2, "Na": 7.8, "Ag": 16.4, "F": 15.0}}, "ground_state": {"method": "r²SCAN", "program": "our DFT code", "energy_above_hull_meV_per_atom": 10, "magnetic_order": "ferromagnetic", "kind_of_order_is_decided_in_this_method": false}, "notes_on_the_results": {"notes": ["The remaining notes are on the crystal's structure and ground state.", "The magnetic order is undecided, since the lowest states are too close to rank with confidence.", "The ground state's Fermi level lies less than 0.1 eV above a gap of about 1.3 eV, with 2 electrons between them for every 20 atoms, and less than 0.1 eV below a gap of about 0.9 eV, with 1 hole between them for every 20 atoms."]}, "run_times": {"this_property": ["Our DFT code, r²SCAN single point with Bader charges (20 atoms, 8×8×8 k-mesh, spin-polarised): 13 s on 16 vCPUs (AMD EPYC)."]}}